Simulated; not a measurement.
{"formula": "SrEu2AsCl3", "space_group": "P4/mmm", "property": "magnetic ground state among collinear orders", "method": {"name": "r²SCAN+rVV10", "program": "dft", "known_error": "On compounds whose moments are Eu's in our tests, it told rightly whether a magnet has a net moment or is an antiferromagnet in 40 of 65, gave a net moment to 25 of the 51 antiferromagnets, and gave moments to all 6 that have no magnetic order. Its competing phases and elements may have used any of our builds. Put on one zero, their energies agreed within 0.13 meV per atom in nine of ten, but about one magnetic run in fifty ended in another state."}, "notes": ["The moments are spins alone, and a site's is that within a sphere whose radius is about 0.4 of its atom's shortest bond.", "The polarisation is averaged over about 0.1 eV.", "r²SCAN can make the volume of a compound of divalent Eu 5% too small."], "caution": "Some of these results are doubtful; see the notes after them.", "structure": {"cell": {"a": 5.95, "c": 6}, "sites": [["Sr", "1a", 0, 0, 0], ["Eu", "2e", 0, 0.5, 0.5], ["As", "1b", 0, 0, 0.5], ["Cl", "1d", 0.5, 0.5, 0.5], ["Cl", "2f", 0, 0.5, 0]], "relaxed_in": "r²SCAN+rVV10", "starting_structure": "a calculated one from the Open Quantum Materials Database"}, "values": {"magnetic_order": "ferromagnetic", "kind_of_order_is_decided_in_this_method": false, "net_moment_μB_per_formula_unit": 14.0, "magnetisation_T": 0.77, "site_moments_μB": {"Eu": 6.85, "As": -0.08}, "spin_polarisation_at_fermi_level_percent": 100, "whole_band_gap_of_the_insulating_spin_eV": 1.69, "list_of_orders": [{"order": "parallel spins", "energy_meV_per_magnetic_atom": 0}, {"order": "spins opposed in none of the Eu–Eu pairs at 4.21 Å, none at 5.95 Å and all at 6.00 Å", "energy_meV_per_magnetic_atom": 2.6}, {"order": "spins opposed in half of the Eu–Eu pairs at 4.21 Å, half at 5.95 Å and none at 6.00 Å", "energy_meV_per_magnetic_atom": 8.7}, {"order": "spins opposed in half of the Eu–Eu pairs at 4.21 Å, all at 5.95 Å and none at 6.00 Å", "energy_meV_per_magnetic_atom": 10.1}, {"order": "spins opposed in half of the Eu–Eu pairs at 4.21 Å, all at 5.95 Å and all at 6.00 Å", "energy_meV_per_magnetic_atom": 11.1}]}, "ground_state": {"method": "r²SCAN+rVV10", "program": "dft", "energy_above_hull_meV_per_atom": 49}, "notes_on_the_results": {"notes": ["By their coarse meshes of k-points, the list's energies can be several meV off.", "The magnetic order is undecided, since the lowest states are too close to rank with confidence. One of them has opposed spins and no net moment, and the values are for another. The pairs that Cl bridges at over 140° are Eu–Cl–Eu at 5.95 Å (180°) and 6.00 Å (180°).", "This is the lowest state found from nine collinear starts. The list's distances and energies, per Eu, are from rougher runs with fewer k-points, on the structure relaxed from parallel spins. With the full k-points, and relaxed only where that promised a gain, the best other state lies 2.5 meV per Eu higher. The list leaves out further states, from +13.6 up.", "It is a half-metal, with its gap in the minority spin. r²SCAN puts europium's filled 4f states too high, which often closes a gap, and then makes its magnetic order and spin polarisation unreliable. In that functional the crystal's electrons nearly fill whole bands, so the real one may well be a semiconductor.", "r²SCAN+rVV10 can choose the wrong magnetic order in a metal."]}}